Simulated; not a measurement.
{"formula": "Sn4Te3Se", "space_group": "P2/c", "property": "band gap", "method": {"name": "HSE06, without phonons or spin–orbit coupling, but for the values that name the coupling", "program": "dft", "known_error": "In our tests HSE06 closed several narrow gaps, of up to 0.3 eV, and an optical one of 0.75 eV. A zero can also be false where the real crystal has a lower symmetry."}, "notes": ["The calculation keeps the crystal's symmetry, so it could miss a gap that needs orbitals or charges to order, or atoms to pair.", "The change that spin–orbit coupling makes to the gap is from HSE06 made self-consistent with it.", "A gap that the coupling opens usually lies between inverted bands.", "The remaining notes are on the crystal's structure and ground state.", "The ground state's two gaps alone don't show whether spin–orbit coupling has inverted the bands."], "caution": "The crystal's structure or ground state is in some doubt; see the notes after the results.", "values": {"band_gap_eV": 0.0, "band_gap_with_spin_orbit_eV": 0.14}, "structure": {"cell": {"a": 7.641, "b": 8.833, "c": 7.654, "beta": 109.51}, "sites": [["Sn", "4g", 0.2555, 0.1334, 0.008], ["Sn", "4g", 0.2619, 0.3794, 0.4971], ["Te", "2e", 0, 0.1257, 0.25], ["Te", "2e", 0, 0.6247, 0.25], ["Te", "2f", 0.5, 0.875, 0.25], ["Se", "2f", 0.5, 0.3741, 0.25]], "relaxed_in": "r²SCAN+rVV10", "starting_structure": "a calculated one from the Alexandria database"}, "ground_state": {"method": "r²SCAN+rVV10", "program": "dft", "energy_above_hull_meV_per_atom": 22, "band_gap_eV": 0.0, "band_gap_with_spin_orbit_eV": 0.16, "magnetic_order": "none"}, "notes_on_the_results": {"notes": ["The bands touch, cross or nearly do, so any gap is under 0.05 eV.", "The band edges aren't followed once the gap has closed, so how far the bands overlap or have crossed is unknown.", "The remaining notes are on the crystal's structure and ground state.", "Learned potentials relaxed some other structures of this formula and put them higher, and DFT didn't calculate them, so one may still be lower.", "The ground state's bands, in r²SCAN+rVV10, touch or overlap only slightly, and that functional can close a real gap."]}, "run_times": {"this_property": ["HSE06 single point with band energies (16 atoms, 36 k-points, bands at 4 k-points): 40 s on 32 vCPUs (AMD EPYC).", "HSE06+SOC single point with band energies, 7 runs (16 atoms, 36 k-points): from 11 min (bands at 1 k-point) to 23 min (bands at 14 k-points) on 8 vCPUs (AMD EPYC), summing to 2.2 h.", "Together these used 18 vCPU-hours."]}}